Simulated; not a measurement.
{"formula": "Ba5Sb2OS", "space_group": "P4/mmm", "property": "Mössbauer parameters", "of": {"nucleus": "121Sb"}, "method": {"name": "r²SCAN+rVV10", "program": "dft", "known_error": "In our tests its isomer shifts missed 16 measured ones by 0.5 mm/s on average, and its quadrupole couplings missed 83 measured ones of various elements, three of them Sb's, by 10% in the median."}, "notes": ["The parameters are for atoms at rest. Velocities are for the γ ray of 37.13 keV. The coupling is eQVzz, for the ground level's tabulated quadrupole moment Q of −543 mb (Stone, IAEA, INDC(NDS)-0833, 2021).", "The isomer shift is against InSb, from the density at the nucleus by a straight line that is fitted to the measured shifts of 16 sites. In our tests that line put InSb itself at +0.47 mm/s, and not at zero. How well it ranks similar crystals hasn't been tested.", "Spin–orbit coupling is left out, which can move the gradients at and beside Sb. In our tests it moved some heavy elements' by next to nothing, and Bi's in Bi₂Se₃ by over half.", "The remaining notes are on the crystal's structure and ground state.", "Without spin–orbit coupling, a narrow gap in r²SCAN+rVV10 of a compound of Sb, Te, Hg or Tl can be too wide as well as too narrow.", "With spin–orbit coupling a gap in r²SCAN+rVV10 is usually too narrow, so it needn't be nearer the real one than the gap without."], "structure": {"cell": {"a": 5.138, "c": 12.299}, "sites": [["Ba", "1a", 0, 0, 0], ["Ba", "2e", 0, 0.5, 0.5], ["Ba", "2h", 0.5, 0.5, 0.2454], ["Sb", "2g", 0, 0, 0.2904], ["O", "1d", 0.5, 0.5, 0.5], ["S", "1c", 0.5, 0.5, 0]], "relaxed_in": "r²SCAN+rVV10", "starting_structure": "a calculated one from the Alexandria database"}, "values": {"sites": {"Sb": {"isomer_shift_mm_per_s": 1.31, "quadrupole_coupling_mm_per_s": 0.1, "Vzz_1e21_V_per_m2": -0.23, "asymmetry": 0, "Vzz_axis": "along c (towards a neighbouring Ba)"}}}, "ground_state": {"method": "r²SCAN+rVV10", "program": "dft", "energy_above_hull_meV_per_atom": 69, "magnetic_order": "none"}, "notes_on_the_results": {"notes": ["By Löwdin's projections, Sb's valence shell holds 1.53 s and 4.01 p electrons, of which the p orbital along the axis of Vzz holds 1.34 electrons, and the two across it 1.34 each on average. These counts move charge from anions to cations, so they compare only between sites with like neighbours, and to about 0.03 electron. In our tests an imbalance of under 0.2 electron followed the gradient poorly. In a few test crystals an s electron was worth about −19 mm/s of shift, and a p electron +1."]}, "run_times": {"this_property": ["r²SCAN+rVV10 single point with electric field gradients (9 atoms, 150 k-points): 10 s on 4 vCPUs (AMD EPYC).", "r²SCAN+rVV10 single point (9 atoms, 150 k-points): 22 s on 4 vCPUs (AMD EPYC).", "Together these used 2.1 vCPU-minutes."]}}